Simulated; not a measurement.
{"formula": "HgCdO2", "space_group": "R-3m", "property": "point defect", "of": {"defect": "Hg vacancy"}, "method": {"name": "HSE06 supercell at one k-point, with the atoms held where r²SCAN left them after a search in PBEsol, and corrected for its size", "program": "VASP 6.6.1, with our DFT code for the band gap and the permittivities, and pydefect 0.10.1 for the correction"}, "notes": ["Charges from +2 to −2 were calculated, in a supercell of 48 atoms whose images lie 9.6 Å apart. There, at one mean-value k-point, away from Γ, VASP relaxed 25 defect structures with PBEsol, and then, with r²SCAN, the best at each charge that the defect held. A relaxation stops, often at its first step in the second functional, once it is predicted to gain under 4 meV more in the first or 8 meV in the second, and that gain is counted. One that runs out of steps may have up to 50 meV left. The size correction (after Kumagai and Oba) uses a static permittivity of 7.4 to 10.5 by axis.", "The remaining notes are on the crystal's structure and ground state.", "The gap of an oxide of Zn, Cd, In or tetravalent Sn in r²SCAN is often half the real one."], "caution": "Some of these results are doubtful; see the notes after them.", "structure": {"cell": {"a": 3.49, "c": 18.682}, "sites": [["Hg", "3a", 0, 0, 0], ["Cd", "3b", 0, 0, 0.5], ["O", "6c", 0, 0, 0.1057]], "relaxed_in": "r²SCAN", "starting_structure": "a calculated one from the Materials Project"}, "values": {"stable_charges": null, "transition_levels": null}, "ground_state": {"method": "r²SCAN", "program": "our DFT code", "energy_above_hull_meV_per_atom": 0, "magnetic_order": "none"}, "notes_on_the_results": {"notes": ["VASP then ran HSE06 on five of the defect's structures and on the perfect cell, with the atoms held. Those are the states that were stable in r²SCAN or might become so, and the hybrid hasn't tested any other charge. The valence-band top is the perfect cell's highest level, moved by r²SCAN's step from its k-point to the true top, and the gap of 1.9 eV is HSE06's by our DFT code. These values leave out spin–orbit coupling, which widens the ground state's gap by 0.04 eV.", "Its levels in HSE06 aren't settled, since not every run finished soundly.", "Counting from the valence-band top, the study from r²SCAN's energies, in the same gap, has (+2/+1) at 0.47 eV; (+1/−2) at 1.76 eV.", "These further numbers aren't settled. By HSE06's own states, at +2, +1, 0 and −2, (+2/+1) lies 0.39 eV above the valence-band top."], "on_the_method": {"known_error": "This sort of defect wasn't checked systematically, but donors' levels deeper than 0.1 eV were 0.3 eV from measured ones on average, and anion vacancies' 0.5 eV."}}, "run_times": {"this_property": ["Our DFT code, HSE06 single point (4 atoms, 256 k-points): 15 s on 16 vCPUs (AMD EPYC).", "Our DFT code, r²SCAN single point with band energies (4 atoms, 432 k-points, bands at 4 k-points): 5 s on 4 vCPUs (AMD EPYC).", "Our DFT code, r²SCAN DFPT Γ-point phonons, permittivity and Born charges with their ground state (4 atoms, 432 k-points, 1,372-point k-mesh for the density and further k-points of its own for the field's response): 41 s on 16 vCPUs (AMD EPYC).", "pydefect, finite-size charge corrections, 25 runs: 2 to 3 s each on 4 vCPUs (AMD EPYC), summing to 53 s.", "Its runs, timed or not, include those on the perfect crystal, and the semilocal search for the defect's structures."]}}